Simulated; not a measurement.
{"formula": "KNaNpCl6", "space_group": "P-31c", "property": "effective masses", "method": {"name": "r²SCAN+rVV10 without spin–orbit coupling or phonons, as the bare bands' conductivity masses, averaged over each edge's carriers at 300 K", "program": "The DFT code and BoltzTraP2 26.3.1"}, "notes": ["A carrier's mass is the harmonic mean over directions.", "The distance to the next band is the least at one k-point, among the states within 0.1 eV of the edge.", "A density-of-states mass is that of one band with both spins which would hold as many carriers.", "Spin–orbit coupling splits a degenerate valence top, and can make the holes' density-of-states mass lighter.", "The moments are held in their order, which a real crystal may have lost at 300 K. Another order, even of nearly the same energy, can halve or double a heavy mass.", "Values are capped at 50 mₑ. A heavier mass is only rough, and the interpolation's noise can make it far too light.", "In reality an actinide's 5f bands are much changed by spin–orbit coupling and by correlation, which are left out, so the figures for any edge that is made of them are only a rough guide.", "The remaining notes are on the crystal's structure and ground state.", "A partly filled 5f shell has several states in r²SCAN, and a calculation can end in one that is up to 0.1 eV per atom above the lowest, with another gap and another ranking of the magnetic orders.", "The ground state's moments on neptunium are the spins alone, without the orbital moments that spin–orbit coupling brings. The real moments on neptunium, and their order, may be quite different, or they may vanish.", "r²SCAN puts the filled 5f levels of neptunium too high and the empty ones too low, so the real gap may be much wider than r²SCAN's, as it was by 1.5 to 2 eV in our tests of three dioxides.", "With spin–orbit coupling a gap in r²SCAN+rVV10 is usually too narrow, so it needn't be nearer the real one than the gap without.", "r²SCAN+rVV10 can choose the wrong magnetic order, or give one to a crystal that really has none."], "caution": "Some of these results are doubtful; see the notes after them.", "values": {"electron_mass_mₑ": "over 50", "electron_masses_by_direction_mₑ": {"in the ab plane": "over 50", "along c": "over 50"}, "electron_density_of_states_mass_mₑ": 26, "effective_density_of_conduction_states_at_300_K_per_cm3": 3.4e+21, "conduction_bottom_at": "M", "distance_to_the_next_conduction_band_of_its_spin_eV": 0.0, "distance_to_the_conduction_bottom_of_the_other_spin_eV": 0.47, "hole_mass_mₑ": 39, "hole_masses_by_direction_mₑ": {"in the ab plane": "over 50", "along c": 18}, "hole_density_of_states_mass_mₑ": 17, "effective_density_of_valence_states_at_300_K_per_cm3": 1.8e+21, "valence_top_at": "Γ", "distance_to_the_next_valence_band_of_its_spin_eV": 0.0, "distance_to_the_valence_top_of_the_other_spin_eV": 1.18}, "structure": {"cell": {"a": 7.021, "c": 12.859}, "sites": [["K", "2b", 0, 0, 0], ["Na", "2c", "1/3", "2/3", 0.25], ["Np", "2d", "2/3", "1/3", 0.25], ["Cl", "12i", 0.0173, 0.3736, 0.6337]], "relaxed_in": "r²SCAN+rVV10", "starting_structure": "a calculated one from the Alexandria database"}, "ground_state": {"method": "r²SCAN+rVV10", "program": "dft", "energy_above_hull_meV_per_atom": 8, "magnetic_order": "ferromagnetic", "kind_of_order_is_decided_in_this_method": false}, "notes_on_the_results": {"notes": ["The conduction band comes within 0.02 eV of its bottom at Γ too.", "Electrons, whose edge lies at M: 82 mₑ in the ab plane and 130 along c, with a harmonic mean of 93. Their band comes within 0.02 eV of that edge at Γ, where the gap counts as direct. Their density-of-states mass, that of one band with both spins which would hold as many carriers as all their valleys do, is 26.2 mₑ. At the edge's own wavevector, the next band of its spin lies 0.01 eV higher. Among the states within 0.1 eV of the edge, that vertical distance falls to zero. The other spin's edge lies about 0.47 eV higher.", "Holes, whose edge lies at Γ: 92 mₑ in the ab plane and 18.3 along c, with a harmonic mean of 39.2. Their density-of-states mass, that of one band with both spins which would hold as many carriers as all their valleys do, is 17.3 mₑ. Two bands of one spin meet at the edge, to within 5 meV. The other spin's edge lies about 1.18 eV lower.", "The gap of these bands, 1.88 eV, is well under HSE06's, 3.70, so their edges may be other states than the real ones, or have other shapes.", "The interpolation failed our checks on a uniform k-mesh of 144 points, so these masses are from one of 324, with any finer points near the band edges.", "The remaining notes are on the crystal's structure and ground state.", "The magnetic order is undecided, since the lowest states are too close to rank with confidence. The spins lie 7.0 Å or more apart and hardly couple, so they would be paramagnetic at all but the lowest temperatures."], "on_the_method": {"known_error": "We have no test on magnets or on bands as narrow as its electrons' and holes', whose masses depend strongly on the functional, and whose real carriers often hop as small polarons."}}, "run_times": {"this_property": ["r²SCAN+rVV10 single point with band energies, 10 runs (18 atoms, 75 k-points, spin-polarised): from 23 s (bands at 24 k-points) to 4.7 min (bands at 320 k-points) on 16 vCPUs, summing to 18 min.", "BoltzTraP2, band interpolation and Boltzmann transport, 2 runs (18 atoms, 16 bands): 4 s (147 irreducible k-points) and 6 s (64 irreducible k-points) on 4 vCPUs (Intel Xeon).", "Together these used 4.7 vCPU-hours."]}}